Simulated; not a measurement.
{"material": "amorphous SiO₂/largely crystalline HfO₂ with an oxide layer of 75% Ac and 25% Eu", "family": "dipole layers between amorphous silica and largely crystalline hafnia", "design": {"dopant": "Eu", "codopant": "Ac", "share": 75}, "added_cations_1e14_per_cm2": {"Ac": 5.44, "Eu": 1.81}, "method": "Learned potentials made this structure. NEP89 quenched the two films, and PET-MAD relaxed them, and then, with every mass set to 25 u, melted the middle of the stack at 5000 K, held it at 3200 K for 4.5 ps, cooled it to 1400 K in 9 ps and then to 100 K, and relaxed it. r²SCAN in VASP at 420 eV (PAW, Γ point, dipole correction) then relaxed it for up to 12 steps, towards 0.12 eV/Å. Atoms tagged 0 stayed where the potentials put them, and those tagged 2 moved as one body. A threshold shift is the vacuum step of a blank, which is the same stack with a layer of HfO₂, less this stack's. The learned potential is poor for open 4f shells, so it melted Y in place of Eu, and only the DFT relaxation tells the two apart. There Eu is trivalent, with its 4f electrons held in the core, so their levels are left out of the gap. Our DFT code has no PAW file of Eu, Gd or Yb with 4f in the core, so VASP calculated these cells. The undoped ones are our DFT code's.", "check_against_measurements": "This method missed its check: for six elements, differences between mean shifts were 0.32 V off, where 0.25 was allowed and predicting no change gives 0.44. That supports a large change's direction, and not its size. The other quantities are unchecked. No measured shift was compared for Ac. No measured shift was compared for Eu.", "limits": "There is no silicon channel, gate metal or fixed charge, and the layer was put at the interface by hand. The potentials have no explicit long-range electrostatics. PET-MAD's energies favour large dipoles more than r²SCAN's do, so it probably exaggerates differences between layers. The slab's free faces can set its gap. The melt's height is fixed by an assumed volume for each oxide, which the added thickness mostly repeats.", "note": "This is one small glass. Its step scatters from glass to glass by 0.6 to 1.2 V, depending on the layer, so only the mean of many is a prediction. A state's shares are of its weight inside VASP's PAW spheres, and another division would give other shares.", "zero_of_the_shifts": "The blank only adds HfO₂ to HfO₂, which should shift nothing, yet its vacuum step lies 0.26 ± 0.05 V from that of the stack with no layer, for an unknown cause. So the zero of these shifts is unsure by about that much, and those from the blank were mostly more negative than the measured ones.", "threshold_shift_of_all_cells_V": {"mean": -0.591, "standard_error": 0.068, "cells": 127, "mean_from_the_stack_with_no_layer": -0.326}, "r2SCAN": {"vacuum_step_hafnia_less_silica_eV": -0.469, "slab_gap_eV": 3.929, "highest_filled_state_shares": {"Si": 0.0, "O": 0.83, "Hf": 0.02, "Ac": 0.14, "Eu": 0.0}, "lowest_empty_state_shares": {"Si": 0.0, "O": 0.15, "Hf": 0.85, "Ac": 0.0, "Eu": 0.0}, "threshold_shift_V": -1.364, "largest_force_left_eV_per_angstrom": 0.104, "dopants": {"Ac": {"effective_coordination_number": 5.74, "oxygen_bond_angstrom": 2.546, "share_of_its_oxygens_on_Si": 0.4, "share_of_its_oxygens_on_Hf": 0.52}, "Eu": {"effective_coordination_number": 6.14, "oxygen_bond_angstrom": 2.316, "share_of_its_oxygens_on_Si": 0.36, "share_of_its_oxygens_on_Hf": 0.55}}, "Si_O_Si_bridges": 44, "oxygens_on_one_Si": 8, "O_O_bonds": 0}, "structure_from_the_learned_potentials": {"cell_angstrom": [10.5, 10.5, 30.0], "elements": "Si O O O O Si O Si O O O O O O O O Si O O O O Si Si O Si Si Si Si O O O O O O O O O Si O O O Si Si O O O Si O Si Si Si Si O O Si O O O O O O O Si Si O O Si Si O Si O O Hf O O O Hf O O Hf O Hf Hf Hf O O O Hf Hf Hf O O O O O O O O O O O Hf O Hf Hf O O O Hf Hf O Hf O Hf O O O O O Hf Hf O O O O O Hf O O O O Hf Hf O Hf O O O O O O O Hf Hf O O O O Ac Eu O Ac O O Ac Eu Ac Ac O O O Ac O O", "tags": "11111001100110100000000001110111011111111100100110011011011010110000000121211111112121121212121212212222112111111121222221222111221221112222122211111111111111111111", "positions_angstrom": [[1.319, 10.082, 11.834], [5.858, 4.097, 11.648], [8.773, 9.495, 12.8], [0.566, 8.638, 11.803], [4.215, 0.226, 10.624], [8.188, 0.898, 7.026], [1.486, 5.811, 5.377], [4.085, 0.387, 12.249], [0.149, 5.605, 12.524], [5.612, 6.841, 7.374], [10.018, 4.666, 8.636], [7.98, 3.149, 10.038], [10.331, 4.789, 15.766], [2.063, 1.444, 7.997], [9.034, 9.329, 10.238], [3.98, 1.221, 6.048], [5.26, 0.381, 6.619], [0.76, 6.857, 7.692], [5.217, 0.581, 8.22], [10.128, 4.132, 6.13], [8.543, 2.496, 7.353], [6.962, 6.324, 8.172], [1.515, 7.2, 6.286], [6.756, 0.891, 6.214], [4.861, 9.972, 9.328], [0.913, 4.69, 11.4], [9.359, 2.401, 10.555], [9.279, 0.576, 13.072], [9.312, 0.175, 6.052], [3.52, 1.849, 12.794], [8.207, 4.841, 11.894], [2.259, 4.061, 12.009], [3.102, 7.544, 6.5], [0.435, 0.488, 12.863], [5.342, 10.369, 13.076], [2.765, 9.878, 12.563], [6.28, 9.378, 9.952], [1.41, 4.574, 15.589], [1.542, 0.09, 10.324], [10.182, 1.569, 9.415], [6.719, 5.496, 9.586], [5.649, 4.8, 13.14], [1.259, 4.335, 6.09], [4.125, 8.691, 8.635], [1.354, 5.567, 10.087], [7.865, 5.227, 7.307], [2.407, 1.551, 6.367], [8.795, 7.202, 11.569], [9.06, 5.99, 12.614], [0.943, 5.465, 8.513], [9.067, 4.085, 7.385], [7.741, 9.169, 9.275], [6.632, 4.206, 14.287], [0.387, 9.993, 7.916], [9.454, 8.635, 11.59], [2.09, 6.049, 15.332], [1.448, 0.438, 5.671], [8.827, 1.49, 11.806], [4.203, 4.241, 13.691], [7.754, 7.709, 8.605], [10.455, 3.44, 11.108], [8.077, 10.421, 8.371], [7.169, 4.409, 10.719], [2.96, 3.326, 13.25], [0.643, 8.482, 5.734], [5.111, 9.277, 6.295], [0.287, 9.986, 6.293], [4.492, 8.036, 7.178], [2.027, 2.975, 5.633], [0.948, 0.635, 8.917], [1.867, 4.512, 7.594], [1.936, 3.381, 14.552], [8.693, 9.614, 23.084], [9.982, 1.156, 19.411], [4.812, 9.607, 24.571], [4.774, 0.616, 18.361], [0.738, 0.563, 20.73], [4.693, 7.894, 15.73], [8.983, 9.803, 20.986], [4.999, 9.51, 17.058], [8.75, 6.757, 17.215], [5.759, 8.156, 20.505], [0.858, 0.853, 24.182], [4.549, 0.87, 20.347], [7.578, 0.865, 22.801], [6.558, 5.409, 17.324], [7.672, 7.973, 19.541], [6.109, 0.86, 24.195], [7.666, 6.046, 18.813], [3.45, 6.098, 23.09], [4.053, 4.263, 18.853], [2.003, 9.6, 24.609], [2.456, 6.844, 18.343], [4.812, 6.102, 24.572], [1.084, 9.122, 20.674], [2.004, 6.098, 24.609], [4.53, 2.956, 16.28], [7.257, 6.114, 24.623], [2.007, 2.599, 24.608], [6.075, 5.961, 20.182], [4.862, 4.358, 22.607], [0.86, 7.851, 24.186], [4.858, 0.855, 22.61], [0.859, 4.351, 24.185], [9.296, 2.485, 17.729], [4.741, 8.263, 18.8], [4.815, 2.61, 24.564], [2.685, 9.435, 17.403], [9.933, 4.378, 20.522], [2.608, 8.73, 19.222], [8.933, 4.333, 18.733], [7.856, 1.0, 20.205], [1.932, 4.233, 17.118], [2.314, 5.148, 19.515], [10.105, 0.865, 22.598], [3.45, 5.816, 20.964], [10.109, 7.859, 22.602], [4.862, 7.85, 22.612], [10.062, 9.614, 24.556], [6.109, 4.36, 24.197], [8.695, 6.114, 23.09], [6.316, 10.132, 20.522], [7.58, 7.862, 22.805], [7.258, 2.612, 24.617], [7.255, 9.612, 24.614], [8.763, 2.691, 21.028], [5.121, 4.138, 20.531], [8.772, 6.108, 20.929], [2.331, 0.85, 22.793], [10.064, 6.109, 24.563], [0.38, 8.417, 15.749], [8.693, 2.615, 23.086], [3.448, 9.601, 23.092], [3.852, 9.398, 20.893], [9.773, 7.964, 20.363], [0.499, 6.133, 19.895], [10.107, 4.362, 22.601], [2.336, 7.849, 22.8], [7.58, 4.367, 22.806], [2.332, 4.35, 22.795], [3.699, 2.641, 21.024], [10.066, 2.61, 24.558], [6.111, 7.858, 24.199], [3.448, 2.602, 23.087], [1.113, 3.543, 19.946], [4.092, 0.157, 15.682], [2.427, 0.658, 19.66], [8.512, 6.499, 14.028], [2.523, 8.623, 14.959], [8.153, 5.072, 15.729], [0.152, 1.416, 16.81], [2.734, 1.694, 17.245], [5.588, 6.401, 13.165], [8.071, 2.971, 16.307], [4.352, 5.289, 16.575], [0.422, 6.763, 17.171], [6.222, 1.816, 15.222], [6.525, 8.372, 13.994], [8.668, 0.86, 14.489], [6.162, 2.354, 20.298], [7.861, 1.129, 18.219], [9.281, 9.811, 16.777], [6.798, 9.689, 16.151], [10.453, 8.471, 18.54]]}, "structure_after_r2SCAN": {"cell_angstrom": [10.5, 10.5, 30.0], "elements": "Si O O O O Si O Si O O O O O O O O Si O O O O Si Si O Si Si Si Si O O O O O O O O O Si O O O Si Si O O O Si O Si Si Si Si O O Si O O O O O O O Si Si O O Si Si O Si O O Hf O O O Hf O O Hf O Hf Hf Hf O O O Hf Hf Hf O O O O O O O O O O O Hf O Hf Hf O O O Hf Hf O Hf O Hf O O O O O Hf Hf O O O O O Hf O O O O Hf Hf O Hf O O O O O O O Hf Hf O O O O Ac Eu O Ac O O Ac Eu Ac Ac O O O Ac O O", "tags": "11111001100110100000000001110111011111111100100110011011011010110000000121211111112121121212121212212222112111111121222221222111221221112222122211111111111111111111", "positions_angstrom": [[1.454, 10.035, 11.783], [5.948, 3.949, 11.608], [8.954, 9.383, 12.72], [0.727, 8.583, 11.652], [4.239, 0.234, 10.597], [8.188, 0.898, 7.026], [1.486, 5.811, 5.377], [4.215, 0.318, 12.229], [0.267, 5.466, 12.506], [5.612, 6.841, 7.374], [10.018, 4.666, 8.636], [8.019, 3.097, 9.98], [10.595, 4.434, 15.816], [2.063, 1.444, 7.997], [9.081, 9.286, 10.19], [3.98, 1.221, 6.048], [5.26, 0.381, 6.619], [0.76, 6.857, 7.692], [5.217, 0.581, 8.22], [10.128, 4.132, 6.13], [8.543, 2.496, 7.353], [6.962, 6.324, 8.172], [1.515, 7.2, 6.286], [6.756, 0.891, 6.214], [4.861, 9.972, 9.328], [1.017, 4.571, 11.366], [9.379, 2.352, 10.53], [9.407, 0.479, 13.002], [9.312, 0.175, 6.052], [3.719, 1.781, 12.762], [8.289, 4.786, 11.819], [2.348, 3.886, 11.932], [3.102, 7.544, 6.5], [0.549, 0.446, 12.768], [5.52, 10.285, 12.952], [2.89, 9.815, 12.526], [6.289, 9.369, 9.931], [1.677, 4.268, 15.616], [1.617, 0.1, 10.282], [10.169, 1.534, 9.361], [6.737, 5.464, 9.568], [5.747, 4.721, 13.073], [1.259, 4.335, 6.09], [4.125, 8.691, 8.635], [1.409, 5.51, 10.069], [7.865, 5.227, 7.307], [2.407, 1.551, 6.367], [9.015, 7.093, 11.433], [9.194, 5.906, 12.525], [0.943, 5.465, 8.513], [9.067, 4.085, 7.385], [7.758, 9.167, 9.277], [6.685, 4.142, 14.267], [0.387, 9.993, 7.916], [9.613, 8.549, 11.488], [2.35, 5.744, 15.339], [1.448, 0.438, 5.671], [8.885, 1.412, 11.764], [4.269, 4.246, 13.602], [7.754, 7.709, 8.605], [10.51, 3.373, 11.028], [8.077, 10.421, 8.371], [7.216, 4.354, 10.677], [3.101, 3.226, 13.198], [0.643, 8.482, 5.734], [5.111, 9.277, 6.295], [0.287, 9.986, 6.293], [4.492, 8.036, 7.178], [2.027, 2.975, 5.633], [0.948, 0.635, 8.917], [1.867, 4.512, 7.594], [2.116, 3.138, 14.496], [9.227, 9.225, 23.012], [10.45, 0.833, 19.31], [5.346, 9.218, 24.498], [5.189, 0.266, 18.295], [1.133, 0.115, 20.623], [5.031, 7.561, 15.65], [9.529, 9.458, 20.916], [5.326, 9.172, 16.973], [9.09, 6.421, 17.228], [6.261, 7.797, 20.445], [1.393, 0.463, 24.109], [5.05, 0.502, 20.266], [8.112, 0.476, 22.728], [6.888, 5.072, 17.374], [8.125, 7.576, 19.579], [6.644, 0.471, 24.122], [8.08, 5.659, 18.797], [3.984, 5.709, 23.018], [4.439, 3.89, 18.803], [2.538, 9.211, 24.536], [2.927, 6.533, 18.38], [5.347, 5.712, 24.499], [1.565, 8.662, 20.546], [2.539, 5.708, 24.536], [4.704, 2.672, 16.133], [7.792, 5.724, 24.55], [2.542, 2.21, 24.535], [6.515, 5.588, 20.184], [5.397, 3.968, 22.534], [1.395, 7.462, 24.113], [5.393, 0.466, 22.537], [1.394, 3.961, 24.112], [9.609, 2.207, 17.535], [5.248, 7.938, 18.746], [5.35, 2.22, 24.491], [3.112, 9.047, 17.368], [10.374, 3.982, 20.44], [3.155, 8.402, 19.202], [9.289, 3.928, 18.716], [8.337, 0.659, 20.106], [2.239, 3.936, 17.134], [2.75, 4.803, 19.459], [10.64, 0.475, 22.525], [3.903, 5.419, 20.918], [10.644, 7.47, 22.529], [5.397, 7.461, 22.54], [10.597, 9.225, 24.483], [6.643, 3.971, 24.124], [9.23, 5.724, 23.018], [6.826, 9.782, 20.434], [8.115, 7.473, 22.732], [7.793, 2.222, 24.544], [7.789, 9.222, 24.541], [9.259, 2.297, 20.983], [5.558, 3.764, 20.439], [9.263, 5.702, 20.906], [2.866, 0.461, 22.721], [10.598, 5.719, 24.491], [0.732, 8.148, 15.686], [9.228, 2.225, 23.013], [3.983, 9.212, 23.019], [4.38, 9.041, 20.864], [10.228, 7.577, 20.282], [0.847, 5.743, 19.659], [10.641, 3.973, 22.528], [2.87, 7.46, 22.728], [8.114, 3.978, 22.733], [2.866, 3.96, 22.722], [4.204, 2.251, 20.964], [10.6, 2.221, 24.485], [6.646, 7.468, 24.126], [3.982, 2.213, 23.014], [1.592, 3.214, 19.95], [4.411, -0.174, 15.609], [2.874, 0.229, 19.638], [8.668, 6.42, 13.938], [2.844, 8.315, 14.858], [8.401, 4.873, 15.656], [0.461, 1.13, 16.655], [3.032, 1.356, 17.242], [5.763, 6.31, 12.91], [8.309, 2.732, 16.22], [4.678, 5.007, 16.511], [0.821, 6.469, 17.187], [6.435, 1.549, 15.121], [6.73, 8.233, 13.849], [8.808, 0.719, 14.422], [6.644, 2.0, 20.206], [8.287, 0.802, 18.134], [9.551, 9.47, 16.711], [7.088, 9.39, 16.042], [10.704, 8.195, 18.48]]}, "run_times": ["melt and quench of 2 cells with the learned potential PET-MAD, 64 runs (164 atoms): 3,180 to 7,196 s each on 4 vCPUs (AMD EPYC).", "r²SCAN relaxation in VASP, 128 runs (164 atoms): 1,221 to 12,076 s each on 16 vCPUs (AMD EPYC, Intel Xeon).", "HSE06 single point in VASP, 4 runs (164 atoms): 1,514 to 2,201 s each on 16 vCPUs (AMD EPYC)."]}